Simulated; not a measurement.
{"formula": "Ba2SrBi2", "space_group": "Cmc2_1", "property": "electronic permittivity and Born charges", "method": {"name": "HSE06 perturbation theory, with the ions held, on the structure from r²SCAN+rVV10", "program": "dft", "known_error": "In our tests of HSE06 on 19 crystals without moments, the electronic permittivity was typically 2% from the measured one, and at worst 35% too low."}, "notes": ["The indices and the reflectance, at normal incidence, hold well below the gap and above the vibrations, and the polarisability is by Clausius and Mossotti's relation. A single permittivity is a mean over directions, and the single index and the reflectance follow from the mean electronic permittivity. The principal indices are listed lowest first, and the birefringence is their spread.", "Tensors have x along a and y in the plane of a and b, and a Born tensor is that of the atom at its site's listed position, with a row for each direction of the field. An element's sites are numbered in the structure's order.", "The structure's stability wasn't tested in HSE06.", "The values leave out spin–orbit coupling.", "The remaining notes are on the crystal's structure and ground state.", "Without spin–orbit coupling, the gap in r²SCAN+rVV10 of a compound of Pb, Bi or Po can be far wider than the real one, as it is in PbTe and Bi₂Te₃.", "With spin–orbit coupling a gap in r²SCAN+rVV10 is usually too narrow, so it needn't be nearer the real one than the gap without."], "caution": "Some of these results are doubtful; see the notes after them.", "structure": {"cell": {"a": 5.279, "b": 19.91, "c": 8.606}, "sites": [["Ba", "4a", 0, 0.0363, 0], ["Ba", "4a", 0, 0.2001, 0.3322], ["Sr", "4a", 0, 0.4014, 0.1591], ["Bi", "4a", 0, 0.1819, 0.7616], ["Bi", "4a", 0, 0.4365, 0.7822]], "relaxed_in": "r²SCAN+rVV10", "starting_structure": "a calculated one from the Alexandria database"}, "values": {"electronic_permittivity": 8.42, "refractive_index": 2.9, "principal_refractive_indices": [2.89, 2.901, 2.916], "birefringence": 0.026, "reflectance_below_the_gap": 0.238, "electronic_polarisability_Å3_per_formula_unit": 38.4, "electronic_permittivity_tensor": [[8.5, 0, 0], [0, 8.35, 0], [0, 0, 8.41]], "born_charges_e": [{"site": "Ba1", "mean": 2.21, "tensor": [[2.55, 0, 0], [0, 1.72, -0.08], [0, -0.08, 2.36]]}, {"site": "Ba2", "mean": 2.5, "tensor": [[2.61, 0, 0], [0, 2.82, -0.26], [0, -0.28, 2.08]]}, {"site": "Sr", "mean": 1.56, "tensor": [[1.48, 0, 0], [0, 1.56, -0.01], [0, -0.06, 1.64]]}, {"site": "Bi1", "mean": -3.05, "tensor": [[-2.99, 0, 0], [0, -3.25, -0.11], [0, -0.09, -2.92]]}, {"site": "Bi2", "mean": -3.22, "tensor": [[-3.65, 0, 0], [0, -2.85, 0.4], [0, 0.12, -3.16]]}]}, "ground_state": {"method": "r²SCAN+rVV10", "program": "dft", "energy_above_hull_meV_per_atom": 34, "magnetic_order": "none"}, "notes_on_the_results": {"notes": ["Those differ slightly, which adds to the error of any difference between the runs, and can by itself fail a check.", "The field's k-mesh was a little too coarse. So HSE06's response is corrected by two thirds of the change that r²SCAN shows from that mesh to a converged one, since HSE06's electronic permittivity changed by about that share in our tests. Uncorrected, the mean electronic permittivity is 8.19.", "Where the gap without exact exchange is narrow or closed, as it is here, HSE06's electronic permittivity can be far off."]}, "run_times": {"this_property": ["HSE06 single point (10 atoms, 24 k-points): 32 s on 16 vCPUs (AMD EPYC).", "HSE06 DFPT permittivity and Born charges with their ground state (10 atoms, 24 k-points): 25 min on 32 vCPUs (AMD EPYC).", "r²SCAN DFPT permittivity and Born charges with their ground state (10 atoms, 24 k-points): 92 s on 16 vCPUs (AMD EPYC).", "r²SCAN DFPT permittivity and Born charges with their ground state (10 atoms, 48 k-points, 162-point k-mesh for the density and further k-points of its own for the field's response): 2.2 min on 16 vCPUs (AMD EPYC).", "Together these used 15 vCPU-hours."]}}